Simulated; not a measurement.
{"formula": "AuInS", "space_group": "P2_1/c", "property": "point defect", "of": {"defect": "interstitial H"}, "method": {"name": "r²SCAN supercell at one k-point, searched from several starting structures in PBEsol, corrected for its size, and set against HSE06's band edges", "program": "VASP 6.6.1, with our DFT code for the band edges and the permittivity, and pydefect 0.10.1 for the correction", "known_error": "Hydrogen's levels were 0.07 eV from measured ones on average in eight semiconductors; formation energies were 0.5 eV off for Schottky and Frenkel pairs, nearly all in halides, and a like calculation of neutral oxygen vacancies was 0.8 eV off."}, "notes": ["Charges from +1 to −1 were calculated, in a supercell of 48 atoms whose images lie 9.9 Å apart. There, at one mean-value k-point, away from Γ, VASP relaxed twelve defect structures with PBEsol, and then, with r²SCAN, the best at each charge that the defect held. A relaxation stops, often at its first step in the second functional, once it is predicted to gain under 4 meV more in the first or 8 meV in the second, and that gain is counted. One that runs out of steps may have up to 50 meV left. The size correction (after Kumagai and Oba) uses a static permittivity of 12 to 25 by axis.", "H₂ is taken as no richer than at 1000 K and 1 bar, and all else is at 0 K. Steam and hydrogen's other gaseous compounds are counted only as solids at 0 K, so in a crystal that hydrogen reduces easily the true formation energy is higher.", "Only its likeliest places were calculated, so a lower one may have been missed. Only the nearest neighbours are listed, so longer bonds may be left out.", "The remaining notes are on the crystal's structure and ground state.", "The gap in r²SCAN is typically 20 to 30% too narrow, by our tests."], "values": {"host_band_gap_eV": 1.39, "stable_charges": [1, -1], "further_charges_may_be_stable": true, "transition_levels": [{"charges": "+1/-1", "above_valence_band_eV": 1.27, "below_conduction_band_eV": 0.12}], "formation_energy_with_fermi_level_at_valence_band_top_eV": {"+1": 0.59, "0": 1.9, "-1": 3.12}, "formation_energy_with_fermi_level_in_mid_gap_eV": 1.28, "growth_for_these_energies": {"favours_the_defect": "most", "chemical_potentials_from_elements_at_0_K_eV": {"H": -0.71}, "in_equilibrium_with": ["H₂ gas at 1000 K and 1 bar"]}, "capture_of_a_carrier": {"charge_before": -1, "captures": "hole", "zero_phonon_line_eV": 1.21, "relaxation_energy_eV": 0.19, "mean_phonon_energy_meV": 30, "huang_rhys_factor": null, "classical_barrier_to_nonradiative_capture_eV": 1.34, "emission_peak_if_radiative_eV": 1.02, "emission_width_at_300_K_eV": 0.25}}, "structure": {"cell": {"a": 6.608, "b": 6.419, "c": 7.206, "beta": 114.58}, "sites": [["Au", "4e", 0.2342, 0.2417, 0.2561], ["In", "4e", 0.3674, 0.6139, 0.1963], ["S", "4e", 0.1397, 0.6263, 0.8017]], "relaxed_in": "r²SCAN", "starting_structure": "a calculated one from the Alexandria database"}, "ground_state": {"method": "r²SCAN", "program": "our DFT code", "energy_above_hull_meV_per_atom": 42, "magnetic_order": "none"}, "notes_on_the_results": {"notes": ["Aligned by the mean electrostatic potential, HSE06's valence-band top lies 0.21 eV below r²SCAN's, and its conduction-band bottom 0.05 eV above r²SCAN's, whose gap is 1.13 eV with the supercell's settings. These values leave out spin–orbit coupling, which hardly changes the ground state's gap. Unless it is said below, a deep level stays put while those edges move, so its depth changes by that edge's shift.", "The level (+1/−1) takes more than one electron at once, but there the charge 0 lies 0.05 eV higher, so near that a negative U isn't shown.", "At a charge of +1, it has 1 S at 1.37 Å, and one In atom has moved 0.7 Å away from it. At a charge of −1, it has 2 Au at 1.78 to 1.92 Å.", "At a charge of −1 the defect can capture a hole from the valence-band top, which frees 1.21 eV. The atoms then move, by 4.5 amu^½ Å in mass-weighted distance, and give 0.19 eV to phonons, so the emission peaks at 1.02 eV. Of that relaxation, 0.04 eV is the correction for the cell's size, mostly for the ions' polarisation beyond it. The motion and its forces are only those within the cell. By the forces that set off that motion, the phonons' mean energy is 30 meV, and so the Huang–Rhys factor is 6.5. That makes the band 0.18 eV wide at half its height in the cold, and 0.25 eV at 300 K. The two states' parabolas cross 1.3 eV up, which is the classical barrier to capture without light. Any error in HSE06's gap passes into these energies. This capture is at the level (0/−1), 1.21 eV above the valence-band top and 0.17 eV below the conduction-band bottom. That isn't among the levels above, since the state at a charge of 0 misses being stable by 0.05 eV where it comes nearest. In that state, with one unpaired electron and 45% of the atoms' spin on two Au and one H, it has 2 Au at 1.81 to 1.85 Å. Stiff modes rule the phonons' mean energy, and far softer ones the atoms' motion, so that Huang–Rhys factor can't be trusted. In our tests in GaN, this method's emission peaks were 0.15 to 0.9 eV too low."]}, "run_times": {"this_property": ["Our DFT code, r²SCAN single point (12 atoms, 36 k-points): 12 s on 4 vCPUs (Intel Xeon).", "Our DFT code, HSE06 single point with band energies (12 atoms, 64 k-points, bands at 7 k-points): 3.3 min on 16 vCPUs (AMD EPYC).", "Our DFT code, r²SCAN single point with band energies (12 atoms, 80 k-points, bands at 4 k-points): 20 s on 4 vCPUs (Intel Xeon).", "Our DFT code, r²SCAN DFPT Γ-point phonons, permittivity and Born charges with their ground state (12 atoms, 90 k-points, 7×7×7 k-mesh for the density and further k-points of its own for the field's response): 2.1 min on 16 vCPUs (AMD EPYC).", "pydefect, finite-size charge corrections, 13 runs: 1 to 2 s each on 4 vCPUs (AMD EPYC), summing to 25 s.", "Its runs, timed or not, include those on the perfect crystal, and any on an element, but not those behind its hull of competing phases."]}}